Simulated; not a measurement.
{"formula": "Ca3SiO", "space_group": "Pnma", "property": "vacancy", "of": {"defect": "O vacancy", "charge": 0}, "method": {"name": "r²SCAN supercell, relaxed in a fixed cell", "program": "dft", "known_error": "In 25 pure metals the vacancy's energy was 0.3 eV from the measured one on average and up to 1.1 eV off, and O's in twelve oxides 0.8 eV and up to 1.9; no alloy or metallic compound was checked, and of magnetic compounds only two oxides, whose O vacancies were 0.3 and 0.9 eV too high."}, "notes": ["It is in a supercell of 80 atoms that repeats every 13.3 Å.", "In the compound the chemical potential of O is at most its element's, and wherever it is lower, the vacancy costs less by as much.", "Only the neutral defect was calculated, though in a crystal with a gap a charged one may cost less."], "caution": "The crystal's structure or ground state is in some doubt; see the notes after the results.", "structure": {"cell": {"a": 6.638, "b": 9.396, "c": 6.656}, "sites": [["Ca", "4c", -0.0016, 0.25, 0.035], ["Ca", "8d", 0.2366, 0.5177, 0.2634], ["Si", "4c", 0.0055, 0.25, 0.5009], ["O", "4a", 0, 0, 0]], "relaxed_in": "r²SCAN", "starting_structure": "a measured one from the Crystallography Open Database"}, "values": {"formation_energy_with_its_atom_put_in_its_element_eV": 7.32, "the_same_with_no_atom_moved_eV": 7.42, "element_as": "O₂ molecules", "change_of_net_moment_muB": 0.0}, "ground_state": {"method": "r²SCAN", "program": "dft", "energy_above_hull_meV_per_atom": 0, "magnetic_order": "none"}, "notes_on_the_results": {"notes": ["Relaxing moves the nearest atoms: 6 Ca by 0.06 Å outwards on average.", "The crystal's gap in r²SCAN is 0.33 eV, and the vacancy leaves no level deep in it, and no free electrons or holes. Its filled levels lie in the valence band or near it, so any electrons that it frees lie that low, which doesn't rule out a deep donor.", "A learned potential (PET-OMat) gave DFT its first guess, and found no other low minimum by pushing the atoms around this vacancy.", "The remaining notes are on the crystal's structure and ground state.", "In r²SCAN, a gap as narrow as this crystal's is often half the real one, or less."]}, "run_times": {"this_property": ["The learned potential PET-OMat, relaxations of a supercell with a vacancy (79 atoms, 1 defect position): 43 s on 16 vCPUs (AMD EPYC).", "r²SCAN relaxation in a fixed cell, 2 runs (8 k-points, 4 steps): 38 s (80 atoms) and 39 s (79 atoms) on 16 vCPUs (AMD EPYC).", "r²SCAN single point, 4 runs (79 atoms): from 28 s (8 k-points) to 69 s (8 k-points, spin-polarised) on 16 vCPUs (AMD EPYC), summing to 3.5 min.", "r²SCAN single point, 2 runs (20 atoms): 15 s (32 k-points) and 29 s (108 k-points) on 4 vCPUs (AMD EPYC).", "Together these used 90 vCPU-minutes.", "Its runs, timed or not, include those on the perfect crystal, but not any shared ones behind its element's energy."]}}